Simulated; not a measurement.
{"formula": "Ni12SiB5", "space_group": "Immm", "property": "relaxed structure and formation energy", "method": {"name": "r²SCAN", "program": "dft", "known_error": "On alloys and other crystals with few anions or none in our tests, it missed measured formation enthalpies by 0.05 eV per atom and volumes by 1.5% on average. Its competing phases and elements may have used any of our builds. Put on one zero, their energies agreed within 0.13 meV per atom in nine of ten, but about one magnetic run in fifty ended in another state."}, "notes": ["A learned potential took the relaxation's first steps, and DFT finished it. No distortion of lower symmetry was looked for, except any that an order of spins or orbitals brings, so the crystal may be unstable against one.", "The hull is built from a list of measured and predicted phases of these elements, in the same method. Most of those were relaxed by a learned potential and then loosely by DFT, which in a few left the potential's cell as it was.", "In our tests the cohesive energies of 22 transition metals missed by 0.4 eV per atom on average, and a compound carries its elements' errors in proportion.", "The states at the Fermi level are averaged over about 0.1 eV.", "A label such as Ni1 counts that element's sites, in the structure's order.", "The formation energy is relative to ferromagnetic fcc Ni, diamond Si and α-rhombohedral B.", "Our list of phases has no other structure of this formula, so none was compared."], "structure": {"cell": {"a": 6.59, "b": 6.627, "c": 7.443}, "sites": [["Ni", "8l", 0, 0.1849, 0.2684], ["Ni", "8m", 0.3119, 0, 0.1719], ["Ni", "8n", 0.2132, 0.3151, 0], ["Si", "2a", 0, 0, 0], ["B", "2c", 0.5, 0.5, 0], ["B", "4h", 0, 0.3422, 0.5], ["B", "4j", 0.5, 0, 0.3796]], "relaxed_in": "r²SCAN", "before_relaxation": {"source": "a calculated one from the Alexandria database", "space_group": "Immm", "cell": {"a": 6.664, "b": 6.709, "c": 7.491}, "sites": [["Ni", "8l", 0, 0.1844, 0.269], ["Ni", "8m", 0.312, 0, 0.1725], ["Ni", "8n", 0.2146, 0.3156, 0], ["Si", "2a", 0, 0, 0], ["B", "2c", 0.5, 0.5, 0], ["B", "4h", 0, 0.3436, 0.5], ["B", "4j", 0.5, 0, 0.381]]}}, "values": {"formation_energy_eV_per_atom": -0.301, "energy_above_hull_meV_per_atom": 31, "cohesive_energy_eV_per_atom": 5.38, "band_gap_eV": 0.0, "states_at_fermi_level_per_eV_per_atom": 0.5, "unenhanced_sommerfeld_coefficient_mJ_per_K2_per_mol_of_atoms": 1.18, "density_g_per_cm3": 8.04, "volume_Å3_per_atom": 9.03, "magnetic_order": "none", "dimensions_of_bonding": 3, "is_polar": false, "nearest_neighbours_Å": {"B–B": 1.79, "Ni–B": 1.98, "Ni–Si": 2.34}, "neighbours": {"Ni1": "3 B (1 at 2.01, 1 at 2.11 and 1 at 2.36 Å), 1 Si at 2.34 Å and 9 Ni at 2.45 to 2.59 Å", "Ni2": "3 B (1 at 1.98 and 2 at 2.07 Å), 1 Si at 2.42 Å and 10 Ni at 2.47 to 2.74 Å", "Ni3": "4 B (2 at 2.07, 1 at 2.16 and 1 at 2.25 Å), 10 Ni at 2.45 to 2.81 Å and 1 Si at 2.52 Å", "Si": "12 Ni (4 at 2.34, 4 at 2.42 and 4 at 2.52 Å) [icosahedron]", "B1": "8 Ni (4 at 2.11 and 4 at 2.25 Å) and 2 B at 2.27 Å", "B2": "8 Ni (2 at 2.01, 4 at 2.07 and 2 at 2.16 Å) and 2 B at 2.09 and 2.27 Å", "B3": "1 B at 1.79 Å and 8 Ni (2 at 1.98, 4 at 2.07 and 2 at 2.36 Å)"}, "lowest_mixture_of_other_formulas": [{"formula": "Ni2B", "space_group": "I4/mcm", "share_of_atoms": 0.75, "formation_energy_eV_per_atom": -0.288, "structure_is_from": "the Materials Project"}, {"formula": "Ni6Si2B", "space_group": "P-62m", "share_of_atoms": 0.25, "formation_energy_eV_per_atom": -0.465, "structure_is_from": "the Materials Project"}], "energy_above_that_mixture_meV_per_atom": 31}, "notes_on_the_results": {"notes": ["The relaxed crystal is itself among the listed phases, one from Alexandria.", "No lower state came from starting with parallel or opposed spins."]}, "run_times": {"relaxation_and_ground_state": ["The learned potential PET-OMat, first guess at the structure, which DFT may not use (18 atoms): 12 s on 4 vCPUs (Intel Xeon).", "r²SCAN single point, 2 runs (18 atoms): 13 s (192 k-points, light settings) and 17 s (4×4×4 k-mesh, spin-polarised) on 4 vCPUs (AMD EPYC).", "r²SCAN single point, 10 runs: from 8 s to 23 s (both of those: 18 atoms, 192 k-points, spin-polarised, light settings) on 16 vCPUs, summing to 2.4 min.", "r²SCAN relaxation (18 atoms, 256 k-points, 7 steps): 14 s on 16 vCPUs (AMD EPYC).", "r²SCAN single point with band energies (18 atoms, 288 k-points, bands at 244 k-points): 21 s on 16 vCPUs (AMD EPYC).", "Together these used 51 vCPU-minutes."]}}